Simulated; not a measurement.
{"formula": "CuSO4", "space_group": "C2/c", "property": "effective masses", "method": {"name": "r²SCAN without spin–orbit coupling or phonons, as the bare bands' conductivity masses, averaged over each edge's carriers at 300 K", "program": "The DFT code and BoltzTraP2 26.3.1"}, "notes": ["A carrier's mass is the harmonic mean over directions.", "The distance to the next band is the least at one k-point, among the states within 0.1 eV of the edge.", "The moments are held in their order, which a real crystal may have lost at 300 K. Another order, even of nearly the same energy, can halve or double a heavy mass.", "Coordinates of k are in the reciprocal axes of the conventional cell.", "The remaining notes are on the crystal's structure and ground state.", "r²SCAN can choose the wrong magnetic order, or give one to a crystal that really has none."], "caution": "Some of these results are doubtful; see the notes after them.", "structure": {"cell": {"a": 7.618, "b": 5.432, "c": 7.477, "beta": 97.14}, "sites": [["Cu", "4c", 0.25, 0.25, 0], ["S", "4e", 0, 0.0881, 0.25], ["O", "8f", 0.0219, 0.243, 0.091], ["O", "8f", 0.1623, 0.0637, 0.7871]], "relaxed_in": "r²SCAN", "starting_structure": "a calculated one from the Alexandria database"}, "values": {"electron_mass_mₑ": 21, "electron_masses_by_direction_mₑ": {"at 3° from c": 12, "at 3° from the normal to the bc plane": 32, "along b": 39}, "electron_density_of_states_mass_mₑ": 18, "effective_density_of_conduction_states_at_300_K_per_cm3": 1.9e+21, "conduction_bottom_at": "near k = (0.5, 0.13, −0.5)", "distance_to_the_next_conduction_band_of_its_spin_eV": 3.42, "hole_mass_mₑ": 6.4, "hole_masses_by_direction_mₑ": {"along b": 4.5, "along c": 6.0, "normal to the bc plane": 13}, "hole_density_of_states_mass_mₑ": 8.1, "effective_density_of_valence_states_at_300_K_per_cm3": 5.7e+20, "valence_top_at": "zone-boundary point k = (0.5, 0.5, −0.5)", "distance_to_the_next_valence_band_of_its_spin_eV": 0.3}, "ground_state": {"method": "r²SCAN", "program": "dft", "energy_above_hull_meV_per_atom": 6, "magnetic_order": "antiferromagnetic"}, "notes_on_the_results": {"notes": ["HSE06 puts the valence top at zone-boundary point k = (0.5, 0.5, 0), so the holes' masses may differ from these.", "The gap of these bands, 1.80 eV, is well under HSE06's, 4.19, but HSE06 can overstate the gaps of such compounds, so either may be the nearer.", "The remaining notes are on the crystal's structure and ground state.", "The crystal lies 6 meV per atom above another structure of this formula, a measured one (COD 9009830) in space group Pnma.", "Without a U, the gap in r²SCAN of a compound with moments on an open d shell can be several times too narrow."], "on_the_method": {"known_error": "We have no test on magnets or on bands as narrow as its electrons' and holes', whose masses depend strongly on the functional, and whose real carriers often hop as small polarons."}}, "run_times": {"this_property": ["r²SCAN single point with band energies, 5 runs (12 atoms, 256 k-points, spin-polarised): from 15 s (bands at 182 k-points) to 26 s (bands at 320 k-points) on 16 vCPUs (AMD EPYC), summing to 1.7 min.", "BoltzTraP2, band interpolation and Boltzmann transport (12 atoms, 8 bands, 437 irreducible k-points): 8 s on 4 vCPUs (AMD EPYC).", "Together these used 27 vCPU-minutes."]}}